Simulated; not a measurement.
{"step": "Ir(MeCp)(chd)* → Ir(MeCp)* + chd*", "covered_by": "NH*, 9 in the cell, or 5.6 a nm²", "abbreviations": {"MeCp": "methylcyclopentadienyl, C6H7", "chd": "1,3-cyclohexadiene, C6H8"}, "face": "Ir(111)", "about": "Part of a network of reactions for the thermal atomic layer deposition of Ir on itself. The slab was cut from the crystal at rev-vdW-DF2's lattice (a = 3.859 Å), and is 11.1 Å thick, with its lowest 67% of atoms held. In rev-vdW-DF2's tests of this slab with Cl, CO and an adatom, a finer k-mesh than the energies' moved an energy of adsorption by up to 0.02 eV (1.0%), a wider cell (where the site was the same) by 0.05 eV (2.3%), and more held layers by 0.06 eV (2.9%), where the percentages are of those energies' mean size.", "method": "Plane-wave PAW DFT in our DFT code. rev-vdW-DF2 made the structures and vibrations, from starts that learned potentials proposed, and r²SCAN+rVV10, optB88-vdW and RPBE are single points on those structures. optB88-vdW is close kin to rev-vdW-DF2, so their agreement shows little. RPBE has no dispersion, so it binds large fragments too weakly, to the slab and to each other. A star marks what is adsorbed. Energies are electronic, with no zero-point energy unless they say so. PET-MAD ran with D3 dispersion. The slab is Ir150, with its lowest 100 atoms held, in a cell of 1.61 nm² by 32.5 Å, with a dipole correction. Its k-mesh is 2×2 shifted for structures and 3×3 shifted for energies, which are extrapolated from a Gaussian smearing of 0.2 eV. Each energy had a search for lower electronic states. rev-vdW-DF2's also tested for a magnet, and the other methods have spin only where it found one. In a bond or a structure the slab's atoms are marked (s) and the layer's (l), and z is from the slab's highest atom under the layer alone. Atoms count as bonded within 1.22 times the sum of their covalent radii plus 0.1 Å, and hollows of different stacking aren't told apart. Wavenumbers are with the slab held still, so by the reduced mass the stretch of a bond to one of its atoms is too low, by up to about half where that atom is much the lighter. The layer is held still too, so the stretch of a heavy atom's bond to one of its light atoms can be several times too low. The layer's copies are spectators, and whatever the equation names is added to them. Every structure has that same count, which stay whole on the slab but are arranged anew, and its energy is taken against the layer alone, as its own search arranged it, which needn't be the lowest way. What is added can squeeze the spectators into the rest of a small cell, which can cost more than on a wide face at this coverage. Only a metal atom that is added, bare or in a complex, may bond to spectators, and not if one of its ligands is their like. Any other bond to one counts as another species, and so as another step. Whether such a layer would form, or last at a process's temperature, isn't tested here. Each reactant and product is at its lowest found, in a cell of its own with the whole layer. But Ir(MeCp)(chd)* was sought by landing the free molecule, so a lower form may lie behind a barrier. A path may pass through such a form, and the values still count from the given one.", "the_layer_alone_in_rev-vdW-DF2": {"copies_by_their_bonds": {"N to 3 Ir": 9}}, "search": "The learned potential PET-MAD began 32 scans, tried tops in 32 further arrangements of the spectators, and refined the lowest. DFT tried 2 of its lowest paths, and a lower one may exist. Moves between sites, of the spectators too, are taken to be faster than the step.", "known_errors": ["Against 15 barriers of small molecules on Ru, Rh, Ir and NiAl, derived from measurements (three are those of functionals that match molecular beams, one of them RPBE), the mean absolute error was 0.41 eV (46% of the mean size) in rev-vdW-DF2, 0.50 (55%) in r²SCAN+rVV10, 0.35 (39%) in optB88-vdW and 0.16 (18%) in RPBE. On average rev-vdW-DF2 put the 7 from the gas 0.56 eV (77%) too low, the 5 splittings on the surface 0.29 eV (31%) too low and the 3 recombinations 0.28 eV (22%) too high. In rev-vdW-DF2, 29 differences between them of over 0.2 eV (0.87 on average) were 58% off, and 86% had the right sign. So rev-vdW-DF2 missed our pass mark (0.2 eV and 25%, with differences under 50% off and 85% right in sign). RPBE met it. Trends between faces are barely tested. No measured case had a halogen, a precursor or a large ligand, or was on Mo or a silicide.", "In all 26 whole reactions that were checked against tabulated enthalpies (of metal halides, carbonyls and RuO₄), all four methods put the way from the gaseous precursor to the film too far uphill, by a mean 1.6 to 1.9 eV a molecule (47% to 57% of the mean size). Their spread doesn't show this error, and how it's shared among the steps is unknown.", "That check is of clean faces. Among spectators only two values were checked, water's binding among O on Ru and CO's barrier to burning among O on Rh (with 0.44 of a layer, against the measured 0.5), and the mean absolute error was 0.18 eV (20% of the mean size) in rev-vdW-DF2, 0.33 (37%) in r²SCAN+rVV10, 0.18 (21%) in optB88-vdW and 0.27 (30%) in RPBE. These are too few for a pass.", "A lower arrangement may exist. A fragment that is no step's reactant has seldom had such a start.", "Of 161 random states and tops on covered faces, a search twice as long from another seed found one lower by over 0.1 eV for 29 (18%), by 1.12 eV at most, and only a higher one for 25. It found one for 1 of the 2 that had none.", "In 14 random cases with no spin in the narrower cells, VASP's r²SCAN+rVV10 gave the saddles' heights over their two ends within 0.008 eV of this program's on average (1.0% of their mean size), and 0.04 eV at worst."], "outcome": "The top is a saddle that was converged on DFT's forces, with a negative curvature along its mode. DFT relaxations from its two sides gave the structures before and after it. Those could stop at 0.05 eV/Å, so either may be a shelf and no true minimum. It's the highest point of a path of several stages, not all of which DFT followed.", "top_above_the_reactants_eV": {"covered": {"rev-vdW-DF2": 1.91, "r²SCAN+rVV10": 1.97, "optB88-vdW": 1.78, "RPBE": 2.35, "range": "0.57 eV, 28% of their mean size (0.19 eV without RPBE)"}}, "top_above_the_free_molecule_eV": {"covered": {"rev-vdW-DF2": 0.93, "r²SCAN+rVV10": 0.76, "optB88-vdW": 0.58, "RPBE": 2.69, "range": "2.11 eV, 170% of their mean size (0.35 eV without RPBE)", "signs": "agree"}}, "rates": {"about": "By transition-state theory, at kT/h over the highest in free energy of the top and the two sides, with no tunnelling, diffusion or count of equivalent paths. Where two fragments meet, a constant is per site, and is to be multiplied by both coverages. The adsorbate's atoms vibrate harmonically on a rigid slab, with imaginary modes and those under 50 cm⁻¹ raised to that, which understates the entropy of what is loosely bound. They leave out the layer's own vibrations and the entropy of its arrangements. The products apart have no energy here, so no rise to them is counted.", "°C": [200, 300, 400], "forward": {"rev-vdW-DF2_zero_point_change_to_the_top_eV": -0.09, "rev-vdW-DF2_prefactor_over_the_top_at_300_°C_per_s": "1.8e+13", "log10_rate_constant_per_s": {"rev-vdW-DF2": [-6.3, -2.8, -0.3], "r²SCAN+rVV10": [-6.9, -3.3, -0.8], "optB88-vdW": [-4.9, -1.6, 0.7], "RPBE": [-10.9, -6.6, -3.6], "range": [6.0, 5.0, 4.3], "range_without_RPBE": [2.0, 1.7, 1.5]}}, "from_the_gas": {"about": "Of an ideal gas that is trapped at every collision, and then either leaves or takes this step, on 15 sites a nm². It assumes a free way to where the path begins, which may be a ready hole in the layer, so the real chance may be orders of magnitude lower.", "collisions_per_site_and_s_at_10_Pa": [4300.0, 3900.0, 3600.0], "log10_chance_per_collision_if_the_way_in_is_free": {"rev-vdW-DF2": [-14.4, -12.5, -11.2], "r²SCAN+rVV10": [-12.6, -11.0, -9.9], "optB88-vdW": [-10.6, -9.4, -8.6], "RPBE": [-33.1, -28.0, -24.4], "range": [22.5, 18.6, 15.8], "range_without_RPBE": [3.8, 3.1, 2.6]}}}, "in_rev-vdW-DF2": {"apart": {"Ir(MeCp)(chd)*": "it lies clear of the slab"}, "along_the_path": {"before": {"eV_against_the_top_on_the_structures_mesh": -0.17, "parting_Ir1–C19_Å": 2.16, "bonded": "Ir to 1 Ir; Ir to a spectator's N"}, "top": {"eV_against_the_top_on_the_structures_mesh": 0.0, "parting_Ir1–C19_Å": 2.67, "bonded": "Ir to 1 Ir; Ir to a spectator's N"}, "after": {"eV_against_the_top_on_the_structures_mesh": -0.95, "parting_Ir1–C19_Å": 4.24, "bonded": "Ir to 2 Ir; Ir to a spectator's N"}}, "at_the_top": {"bonds_to_the_slab_Å": {"Ir1–Ir(s)": [2.83]}, "own_bonds_Å": {"Ir1–C6": 2.29, "C2–C6": 1.5, "Ir1–C7": 2.25, "C6–C7": 1.43, "Ir1–C9": 2.23, "C7–C9": 1.44, "Ir1–C11": 2.13, "C9–C11": 1.43, "Ir1–C13": 2.15, "C6–C13": 1.44, "C11–C13": 1.45, "C15–C17": 1.45, "C17–C19": 1.36, "C19–C21": 1.5, "C21–C24": 1.54, "C15–C27": 1.35, "C24–C27": 1.5}, "bader_charge_e": 0.46, "bader_charges_e": {"Ir1": 0.6, "C2": 0.04, "C6": -0.08, "C7": -0.08, "C9": -0.09, "C11": -0.08, "C13": -0.1, "C15": -0.03, "C17": -0.02, "C19": -0.1, "C21": 0.03, "C24": 0.05, "C27": -0.06}, "work_function_eV": {"the_layer_alone": 3.59, "with_it": 3.19}, "wavenumbers_cm-1": "114i 22 39 45 62 70 84 92 105 124 137 143 175 203 244 289 320 340 349 371 483 489 532 539 557 608 619 723 739 776 802 815 840 848 860 878 902 906 938 946 957 977 993 1003 1015 1032 1036 1044 1072 1136 1150 1208 1211 1217 1289 1300 1313 1336 1348 1355 1375 1387 1409 1427 1430 1448 1461 1503 1601 2685 2839 2864 2923 2941 2968 2977 3021 3055 3076 3090 3107 3118 3146 3157", "to_the_nearest_spectators_Å": ["Ir1–N(l) 1.97", "H14–H(l) 2.10", "H18–H(l) 2.19"], "structure_Å": "Ir1 0.00 0.00 2.76; C2 2.90 0.67 4.57; H3 3.53 0.59 3.67; H4 3.47 0.23 5.41; H5 2.77 1.74 4.79; C6 1.58 -0.02 4.42; C7 0.31 0.40 4.95; H8 0.12 1.36 5.42; C9 -0.67 -0.63 4.78; H10 -1.70 -0.59 5.11; C11 -0.04 -1.69 4.05; H12 -0.50 -2.63 3.72; C13 1.34 -1.31 3.82; H14 2.09 -1.93 3.33; C15 -1.74 4.01 4.41; H16 -2.73 4.38 4.68; C17 -1.64 2.97 3.42; H18 -2.55 2.51 3.02; C19 -0.43 2.64 2.88; H20 -0.40 2.12 1.89; C21 0.80 3.41 3.27; H22 1.70 2.78 3.15; H23 0.92 4.21 2.51; C24 0.73 4.02 4.67; H25 1.00 3.28 5.45; H26 1.49 4.82 4.77; C27 -0.64 4.56 4.99; H28 -0.74 5.34 5.74; Ir(s) 0.91 0.50 0.13; N(l) -1.33 -0.68 1.47; H(l) 2.29 -3.66 2.15; H(l) -4.47 1.94 2.14"}}, "notes": ["Ir(MeCp)(chd)* is bound differently on the clean face (C to 1 Ir), so the two faces' values are of unlike states.", "The clean face's top is no saddle.", "In RPBE the reactant lies above the free molecule at this structure, so barriers and rates from that state mean little there."], "run_times": ["a search for a fragment's layers with the learned potential PET-MAD (200 atoms): 5,851 s on 16 vCPUs (AMD EPYC).", "anneals by molecular dynamics, and relaxations with a learned potential, and not DFT (168 atoms): 184 s on one shared H100.", "relaxations with a learned potential, and not DFT (168 atoms): 2 s on one shared H100.", "rev-vdW-DF2 relaxation of a slab in our DFT code, 5 runs (168 atoms): 226 to 890 s each on 16 vCPUs (AMD EPYC, Intel Xeon).", "a run of our DFT code that needed more memory, 3 runs (168 to 196 atoms): 299 to 418 s each on 16 vCPUs (AMD EPYC).", "rev-vdW-DF2 single point on a slab in our DFT code, with a search for lower electronic states, 2 runs (168 atoms): 1,034 to 1,170 s each on 32 vCPUs (AMD EPYC).", "a search for a fragment's poses with the learned potential PET-MAD (178 atoms): 1,003 s on 16 vCPUs (AMD EPYC).", "a search for a step's saddles with the learned potential PET-MAD, 2 runs (178 to 196 atoms): 6,086 to 8,020 s each on 16 vCPUs (AMD EPYC).", "a search for a fragment's poses among spectators with the learned potential PET-MAD (196 atoms): 885 s on 16 vCPUs (Intel Xeon).", "rev-vdW-DF2 search for a saddle and its ends in our DFT code, with the learned potential PET-MAD choosing the steps (196 atoms): 27,098 s on 16 vCPUs (AMD EPYC).", "r²SCAN+rVV10 single point on a slab in our DFT code, with a search for lower electronic states, 2 runs (168 to 196 atoms): 865 to 1,725 s each on 16 vCPUs (AMD EPYC, Intel Xeon).", "optB88-vdW single point on a slab in our DFT code, with a search for lower electronic states, 2 runs (168 to 196 atoms): 313 to 383 s each on 16 vCPUs (AMD EPYC).", "RPBE single point on a slab in our DFT code, with a search for lower electronic states, 2 runs (168 to 196 atoms): 285 to 741 s each on 16 vCPUs (AMD EPYC, Intel Xeon).", "rev-vdW-DF2 single point on a slab in our DFT code, with a search for lower electronic states (168 atoms): 105 s on 16 vCPUs (AMD EPYC).", "a run of our DFT code that needed more memory (196 atoms): 924 s on 32 vCPUs (AMD EPYC).", "rev-vdW-DF2 single point on a slab in our DFT code, with a search for lower electronic states (196 atoms): 643 s on 60 vCPUs (AMD EPYC).", "rev-vdW-DF2 force constants of an adsorbate by finite differences in our DFT code, 5 runs (196 atoms): 2,219 to 8,496 s each on 16 vCPUs (AMD EPYC, Intel Xeon)."]}